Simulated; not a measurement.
{"formula": "TiMnRhSn", "space_group": "F-43m", "property": "magnetic ground state among collinear orders", "method": {"name": "r²SCAN", "program": "dft", "known_error": "On metals of V to Ni other than oxides and halides in our tests, it told rightly whether a magnet has a net moment or is an antiferromagnet in 82 of 96, made strong magnets' net moments 14% too large on average, and gave moments to 13 of 22 that have no magnetic order. Its competing phases and elements may have used any of our builds. Put on one zero, their energies agreed within 0.13 meV per atom in nine of ten, but about one magnetic run in fifty ended in another state."}, "notes": ["The moments are spins alone, and a site's is that within a sphere whose radius is about 0.4 of its atom's shortest bond.", "The values with spin–orbit coupling rest on a further run, with no atom moved and the spins started along c. All the others leave it out.", "Plain r²SCAN's moments in the antiferromagnetic metals that we tested were about right where the measured ones are large, but 1 to 2 μB too high where those are about 2 μB or less. Plain r²SCAN also gives moments, small or large, to many metals that have no magnetic order."], "caution": "Some of these results are doubtful; see the notes after them.", "values": {"magnetic_order": "antiferromagnetic", "kind_of_order_is_decided_in_this_method": true, "net_moment_μB_per_formula_unit": 0.0, "site_moments_μB": {"Mn": [3.45, -3.45], "Rh": [0.1, -0.1]}, "with_spin_orbit": {"sizes_of_spin_moments_μB": {"Mn": 3.45}}, "without_it_on_the_same_k_points": {"sizes_of_spin_moments_μB": {"Mn": 3.45}}, "list_of_orders": [{"order": "the ground state's order (spins opposed in 2/3 of the Mn–Mn pairs at 4.48 Å and none at 6.34 Å)", "energy_meV_per_magnetic_atom": -109}, {"order": "spins opposed in 2/3 of the Mn–Mn pairs at 4.48 Å and 1/3 at 6.34 Å", "energy_meV_per_magnetic_atom": -65}, {"order": "spins opposed in half of the Mn–Mn pairs at 4.48 Å and all at 6.34 Å", "energy_meV_per_magnetic_atom": -23}, {"order": "parallel spins on Mn with Ti opposed", "energy_meV_per_magnetic_atom": 0}]}, "structure": {"cell": {"a": 6.32}, "sites": [["Ti", "4a", 0, 0, 0], ["Mn", "4c", 0.25, 0.25, 0.25], ["Rh", "4d", 0.75, 0.75, 0.75], ["Sn", "4b", 0.5, 0.5, 0.5]], "relaxed_in": "r²SCAN", "starting_structure": "a calculated one from the Open Quantum Materials Database"}, "ground_state": {"method": "r²SCAN", "program": "dft", "energy_above_hull_meV_per_atom": 86}, "notes_on_the_results": {"notes": ["By their coarse meshes of k-points, the list's energies can be several meV off.", "Spins are opposed in 2/3 of the Mn–Mn pairs at 4.47 Å and in none at 6.32 Å. The spins form alternating (100) layers, 3.2 Å apart.", "This is the lowest state found from five collinear starts. The list's distances and energies, per Mn, are from rougher runs with fewer k-points, on the structure relaxed from parallel spins. With the two compared states relaxed and with the full k-points, this state lies 113 meV per Mn below the state whose large Mn spins are parallel.", "In its magnetic order, a distortion strains the crystal by up to 1.4%, which is averaged out in the structure that is given."]}}